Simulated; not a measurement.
{"formula": "C34H26", "space_group": "P-1", "property": "orbital make-up of the electronic states", "method": {"name": "r²SCAN+rVV10, with Löwdin's projections of the states", "program": "our DFT code", "known_error": "In our tests on 61 crystals, our DFT code and VASP agreed within 0.05 eV on a centre and 1 point on a share nine times in ten, but another choice of orbitals often changes a share by 10 to 60% of itself, and typically moves a centre by 0.1 eV, or by 0.3 for an early metal's d and 0.7 for a metal's p."}, "notes": ["Our DFT code projects the states on free atoms' orbitals, made orthogonal by Löwdin's method, and our own script averages over energy, so counts and shares are approximate.", "A shell's centre is the mean energy of the middle 80% of its filled states, over all its element's atoms, and its marks are the means around their 10% and 90% points. Its count includes its share of the bonds, so a formally empty shell has one too.", "Energies are from the valence-band top, and states are counted down to −12 eV, or −17 for C 2p. A shell may have gaps between its marks, so its centre is a mean and needn't be a level. Weight in a distant band can pull a mark far out, and the centre too.", "The shares of the highest filled and the lowest empty state are means over any states that are degenerate with them. Those within 0.3 eV can differ, since a flatter band nearby can outweigh that state.", "The rest of the states lies in shells that aren't named, such as most elements' outer s, or in no orbital, as between the atoms."], "caution": "The crystal's structure or ground state is in some doubt; see the notes after the results.", "values": {"filled_shells": {"C 2p": {"electrons_per_atom": 3.1, "centre_eV": -5.77, "lower_mark_eV": -11.9, "upper_mark_eV": -1.8}, "H 1s": {"electrons_per_atom": 0.7, "centre_eV": -6.4, "lower_mark_eV": -10.4, "upper_mark_eV": -3.7}}, "shares_within_0.3_eV_of_the_valence_band_top_percent": {"C 2p": 99, "the rest": 1}, "shares_within_0.3_eV_of_the_conduction_band_bottom_percent": {"C 2p": 96, "the rest": 3}, "shares_of_the_highest_filled_state_percent": {"C 2p": 99, "the rest": 1}, "shares_of_the_lowest_empty_state_percent": {"C 2p": 96, "the rest": 3}}, "structure": {"cell": {"a": 6.653, "b": 7.707, "c": 11.236, "alpha": 80.5, "beta": 83.38, "gamma": 82.79}, "sites": [["C", "2i", 0.011, 0.0366, 0.3724], ["C", "2i", 0.0253, 0.0895, 0.2396], ["C", "2i", 0.0574, 0.2182, -0.0091], ["C", "2i", 0.1303, 0.7676, 0.941], ["C", "2i", 0.1424, 0.0638, 0.5629], ["C", "2i", 0.149, 0.0957, 0.4363], ["C", "2i", 0.1466, 0.8311, 0.8177], ["C", "2i", 0.1347, 0.5531, 0.3446], ["C", "2i", 0.2135, 0.0747, 0.1699], ["C", "2i", 0.2293, 0.1392, 0.0465], ["C", "2i", 0.2132, 0.4967, 0.2355], ["C", "2i", 0.2538, 0.6361, 0.4067], ["C", "2i", 0.2717, 0.1489, 0.6259], ["C", "2i", 0.414, 0.5199, 0.1912], ["C", "2i", 0.4336, 0.2336, 0.5758], ["C", "2i", 0.4526, 0.6683, 0.3602], ["C", "2i", 0.4673, 0.3958, 0.7475], ["H", "2i", -0.02, 0.5329, 0.3814], ["H", "2i", 0.0666, 0.2662, 0.8944], ["H", "2i", 0.121, 0.432, 0.1865], ["H", "2i", 0.1919, 0.6819, 0.4911], ["H", "2i", 0.2267, 0.1475, 0.722], ["H", "2i", 0.2589, 0.1787, 0.3854], ["H", "2i", 0.2641, 0.7073, 0.9851], ["H", "2i", 0.2926, 0.8155, 0.7643], ["H", "2i", 0.3102, 0.3823, 0.7821], ["H", "2i", 0.3472, 0.0121, 0.2135], ["H", "2i", 0.376, 0.1273, -0.0068], ["H", "2i", 0.4907, 0.2275, 0.4817], ["H", "2i", 0.4789, 0.4698, 0.1088]], "relaxed_in": "r²SCAN+rVV10", "starting_structure": "a measured one from the Crystallography Open Database"}, "ground_state": {"method": "r²SCAN+rVV10", "program": "our DFT code", "energy_above_hull_meV_per_atom": 163, "magnetic_order": "none"}, "notes_on_the_results": {"notes": ["The remaining notes are on the crystal's structure and ground state.", "Its volume ends 8% smaller than in the measured structure from which it began. The calculation leaves out thermal and zero-point expansion.", "In our tests on crystals of molecules, so narrow a gap in r²SCAN+rVV10 was typically 25 to 40% narrower than HSE06's, which may itself be too narrow."]}, "run_times": {"this_property": ["Our DFT code, r²SCAN+rVV10 single point with density of states (60 atoms, 48 k-points, 360-point k-mesh for the density of states): 5.0 min on 16 vCPUs (Intel Xeon)."]}}